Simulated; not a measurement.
{"formula": "BiCdSe2I", "space_group": "C2/m", "property": "electric field gradients and quadrupole couplings", "method": {"name": "r²SCAN+rVV10", "program": "dft", "known_error": "In our tests on 74 crystals, 83 quadrupole couplings of various elements lay typically 10% from the measured ones, and within 25% four times in five, though small ones can be far off."}, "notes": ["The gradients are for atoms at rest. Vzz is the tensor's principal value of largest size. A coupling is the size of eQVzz/h, for the isotope's tabulated quadrupole moment Q (Stone, IAEA, INDC(NDS)-0833, 2021, and for Bi arXiv:2503.19488). A site's number counts its element's sites in the structure's order. The gradients are calculated with harder PAW data than usual, which can change the gradients at elements other than Bi by about a tenth.", "Spin–orbit coupling is left out, which can move the gradients at and beside Bi and I. In our tests it moved some heavy elements' by next to nothing, and Bi's in Bi₂Se₃ by over half.", "The remaining notes are on the crystal's structure and ground state.", "Without spin–orbit coupling, the gap in r²SCAN+rVV10 of a compound of Pb, Bi or Po can be far wider than the real one, as it is in PbTe and Bi₂Te₃.", "With spin–orbit coupling a gap in r²SCAN+rVV10 is usually too narrow, so it needn't be nearer the real one than the gap without."], "structure": {"cell": {"a": 13.636, "b": 4.193, "c": 10.19, "beta": 91.44}, "sites": [["Bi", "4i", 0.2846, 0, 0.1874], ["Cd", "2a", 0, 0, 0], ["Cd", "2c", 0, 0, 0.5], ["Se", "4i", 0.0795, 0, 0.7582], ["Se", "4i", 0.3578, 0, 0.9419], ["I", "4i", 0.3602, 0, 0.5754]], "relaxed_in": "r²SCAN+rVV10", "starting_structure": "a calculated one from the Materials Project"}, "values": {"sites": {"Bi": {"Vzz_1e21_V_per_m2": -31.9, "asymmetry": 0.08, "Vzz_axis": "at 17° to its shortest bond (to Se)", "isotope": "209Bi", "quadrupole_coupling_size_MHz": 326, "highest_NQR_line_MHz": 54.2}, "Cd1": {"Vzz_1e21_V_per_m2": -8.59, "asymmetry": 0.11}, "Cd2": {"Vzz_1e21_V_per_m2": -0.26, "asymmetry": 0.51}, "Se1": {"Vzz_1e21_V_per_m2": -8.71, "asymmetry": 0.22}, "Se2": {"Vzz_1e21_V_per_m2": 16.2, "asymmetry": 0.05}, "I": {"Vzz_1e21_V_per_m2": -23.4, "asymmetry": 0.0, "isotope": "127I", "quadrupole_coupling_size_MHz": 390, "highest_NQR_line_MHz": 117}}}, "ground_state": {"method": "r²SCAN+rVV10", "program": "dft", "energy_above_hull_meV_per_atom": 3, "magnetic_order": "none"}, "notes_on_the_results": {"notes": ["By Löwdin's projections, Bi's p orbital along the axis of Vzz holds 0.84 electrons, and the two across it 0.75 each on average. These counts move charge from anions to cations, so they compare only between sites with like neighbours, and to about 0.03 electron. In our tests an imbalance of under 0.2 electron followed the gradient poorly."]}, "run_times": {"this_property": ["r²SCAN+rVV10 single point with electric field gradients (10 atoms, 144 k-points, 800 eV cutoff): 28 s on 16 vCPUs (AMD EPYC).", "r²SCAN+rVV10 single point (10 atoms, 144 k-points): 17 s on 16 vCPUs (AMD EPYC).", "Together these used 12 vCPU-minutes."]}}